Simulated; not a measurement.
{"formula": "CaCuScTe3", "space_group": "Cmcm", "property": "effective masses", "method": {"name": "r²SCAN+rVV10 without spin–orbit coupling or phonons, as the bare bands' conductivity masses, averaged over each edge's carriers at 300 K", "program": "The DFT code and BoltzTraP2 26.3.1", "known_error": "In our tests against HSE06 with spin–orbit coupling, r²SCAN's mean masses were 8% off for the electrons of 12 semiconductors and 13% off for the holes of nine, which were mostly too light."}, "notes": ["A carrier's mass is the harmonic mean over directions.", "The distance to the next band is the least at one k-point, among the states within 0.1 eV of the edge.", "Spin–orbit coupling on its heavy atoms can change the masses markedly.", "Coordinates of k are in the reciprocal axes of the conventional cell.", "The remaining notes are on the crystal's structure and ground state.", "r²SCAN+rVV10 puts Cu's and Ag's filled d levels too high, so such a compound's gap is typically 0.6 to 1.1 eV too narrow, and can close.", "With spin–orbit coupling a gap in r²SCAN+rVV10 is usually too narrow, so it needn't be nearer the real one than the gap without."], "structure": {"cell": {"a": 4.148, "b": 13.95, "c": 10.87}, "sites": [["Ca", "4c", 0, 0.2383, 0.25], ["Cu", "4c", 0, 0.5279, 0.25], ["Sc", "4a", 0, 0, 0], ["Te", "4c", 0, 0.9146, 0.25], ["Te", "8f", 0, 0.3597, 0.5607]], "relaxed_in": "r²SCAN+rVV10", "starting_structure": "a calculated one from the Open Quantum Materials Database"}, "values": {"electron_mass_mₑ": 0.69, "electron_masses_by_direction_mₑ": {"along a": 0.34, "along b": 1.4, "along c": 1.5}, "electron_density_of_states_mass_mₑ": 0.91, "effective_density_of_conduction_states_at_300_K_per_cm3": 2.2e+19, "conduction_bottom_at": "zone-boundary point k = (0, 1, 0)", "distance_to_the_next_conduction_band_eV": 0.09, "hole_mass_mₑ": 0.47, "hole_masses_by_direction_mₑ": {"along a": 0.36, "along c": 0.36, "along b": 1.2}, "hole_density_of_states_mass_mₑ": 0.85, "effective_density_of_valence_states_at_300_K_per_cm3": 2e+19, "valence_top_at": "Γ", "distance_to_the_next_valence_band_eV": 0.0}, "ground_state": {"method": "r²SCAN+rVV10", "program": "dft", "energy_above_hull_meV_per_atom": 21, "magnetic_order": "none"}, "notes_on_the_results": {"notes": ["Two bands meet at the valence top, to within 5 meV."]}, "run_times": {"this_property": ["r²SCAN+rVV10 single point with band energies, 6 runs (12 atoms, 80 k-points): from 10 s (bands at 42 k-points) to 27 s (bands at 320 k-points) on 16 vCPUs (AMD EPYC), summing to 1.9 min.", "BoltzTraP2, band interpolation and Boltzmann transport (12 atoms, 5 bands, 647 irreducible k-points): 19 s on 4 vCPUs (AMD EPYC).", "Together these used 32 vCPU-minutes."]}}